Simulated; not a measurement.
{"material": "amorphous Zn₅₉In₄₁ oxide", "nominal_atomic_percent": {"In": 18.59, "O": 54.65, "Zn": 26.76}, "how_its_cells_were_made": "The learned potential PET-MAD-S 1.6 cooled 6 melts of about 97 atoms (starting temperature 2800 to 3500 K) at 64 to 190 K/ps, with its pressure corrected to DFT's, to 45% of their starting temperature, and then to 300 K in a few ps. VASP, in r²SCAN+rVV10 without spin, then relaxed each glass's atoms and volume at 0 K. Springs kept the hot anions from pairing. So fast a quench leaves more disorder than a real glass has, and the composition may really crystallise or unmix.", "cell": "Number 5 of 6. One cell's values scatter about the glass's.", "atoms_in_the_cell": {"In": 18, "O": 53, "Zn": 26}, "structure": {"method": "A learned potential's quench, last relaxed in r²SCAN+rVV10 by our DFT code.", "cubic_cell_side_angstrom": 10.779, "positions_angstrom": {"In": [[6.46, 5.99, 0.88], [8.48, 6.7, 9.22], [2.6, 2.28, 4.32], [0.68, 4.48, 10.32], [2.13, 10.5, 1.42], [8.04, 1.37, 7.22], [10.51, 1.64, 2.1], [3.22, 6.59, 0.2], [0.14, 1.36, 9.59], [1.53, 4.85, 5.74], [0.41, 4.72, 2.76], [1.26, 7.62, 3.37], [7.52, 8.95, 6.39], [0.13, 7.97, 0.31], [6.64, 8.0, 3.46], [4.86, 10.73, 6.74], [3.28, 3.31, 1.22], [3.9, 7.74, 5.7]], "O": [[4.72, 6.93, 3.93], [1.92, 1.74, 2.24], [9.09, 1.97, 3.59], [6.57, 10.67, 0.2], [2.21, 8.13, 1.36], [3.5, 0.64, 5.16], [6.05, 1.2, 3.32], [6.72, 4.31, 4.8], [4.05, 10.3, 2.1], [5.27, 6.74, 6.98], [10.11, 3.31, 9.18], [2.05, 5.72, 3.86], [3.03, 3.43, 6.12], [7.86, 5.29, 7.71], [9.03, 7.98, 7.55], [1.78, 2.67, 10.22], [3.15, 9.41, 7.0], [1.94, 4.93, 1.21], [9.15, 2.85, 6.24], [0.49, 0.21, 4.81], [8.17, 9.64, 2.84], [0.88, 8.46, 9.07], [1.91, 0.0, 10.11], [10.67, 6.79, 2.02], [10.34, 8.04, 4.53], [4.43, 1.15, 8.39], [9.39, 1.18, 0.36], [4.08, 3.37, 3.27], [5.53, 7.96, 1.61], [7.7, 7.25, 5.21], [4.05, 8.27, 9.83], [5.6, 9.29, 5.04], [10.77, 5.57, 6.98], [4.85, 4.15, 8.5], [6.63, 7.29, 9.95], [0.16, 10.13, 1.99], [4.57, 1.99, 0.29], [9.87, 0.43, 8.09], [0.79, 3.25, 4.41], [2.32, 5.69, 9.34], [5.99, 1.75, 6.25], [10.26, 3.6, 1.27], [7.4, 2.27, 8.99], [10.38, 6.23, 9.9], [9.79, 5.25, 4.3], [2.52, 6.48, 6.7], [7.63, 4.69, 10.52], [9.15, 8.82, 10.4], [2.7, 8.81, 4.22], [8.28, 10.72, 5.68], [4.53, 5.27, 1.19], [7.56, 6.4, 2.51], [6.25, 9.62, 7.89]], "Zn": [[9.18, 6.81, 3.3], [9.5, 4.19, 7.58], [7.76, 0.53, 3.87], [8.54, 3.79, 4.5], [3.16, 1.51, 9.68], [9.94, 9.38, 8.58], [10.0, 9.82, 3.82], [8.69, 3.07, 10.64], [3.92, 8.34, 2.59], [9.63, 6.81, 5.94], [1.98, 10.15, 5.57], [4.06, 5.29, 3.31], [1.04, 6.74, 8.2], [8.45, 10.19, 0.82], [5.75, 2.76, 4.44], [10.36, 1.79, 5.23], [6.71, 5.7, 6.1], [6.68, 4.16, 8.87], [5.97, 1.19, 9.63], [5.74, 8.97, 0.01], [3.74, 5.51, 7.87], [4.72, 10.63, 3.9], [5.47, 7.88, 8.48], [4.56, 2.82, 7.17], [2.61, 9.3, 8.92], [5.49, 0.85, 1.52]]}}, "density": {"method": "The volume that VASP's r²SCAN+rVV10 gave after the learned potential's quench.", "known_error": "It was 4% from the measured density (root mean square) in 45 oxide glasses and dense films.", "g_per_cm3": 6.12}, "thermal_conductivity": {"method": "Calculated by the harmonic theory of Allen and Feldman, in r²SCAN+rVV10 without spin, by our plane-wave PAW DFT code. That relaxed the cell's atoms again at its volume, to 0.003 eV/Å, and found its force constants by perturbation theory, at 500 eV and Γ. They were interpolated to 4×4×4 wavevectors, with the long-ranged forces of the Born charges. A mode's diffusivity sums its couplings to the others by the heat flux, and we gave that sum's delta function a Gaussian's standard deviation of 0.95 meV, which is four spacings of the lower half of the modes. The modes have Bose–Einstein statistics, and the structure is frozen at every temperature. Anharmonicity, the long free paths of sound waves, any electrons' heat and a film's interfaces are left out.", "known_error": "It usually reads low, and it failed its check on films. For about 55 bulk oxide glasses at room temperature, it gave a median 0.8 of the measured value, and 0.65 to 1.1 for eight in ten. About a quarter of those were measured as diffusivities, which we multiplied by our own heat capacities. For 19 oxide and nitride films the median was 0.8 too, but that range was 0.5 to 1.6, and it predicted the changes between one laboratory's films no better than assuming none. In–Zn and In–Ga–Zn oxides read 0.45 to 0.75, and no oxide of Hf or Zr could be checked. Other temperatures are nearly unchecked, and the cold values can be much lower still, as Si₃N₄'s was at 100 K.", "at_300_k_w_per_m_k": 0.759, "along_x_y_and_z_at_300_k_w_per_m_k": [0.765, 0.766, 0.747], "by_temperature_w_per_m_k": {"100 K": 0.454, "150 K": 0.581, "200 K": 0.665, "250 K": 0.721, "300 K": 0.759, "400 K": 0.804, "500 K": 0.827, "600 K": 0.841}}, "dielectric_response": {"method": "Perturbation theory in r²SCAN+rVV10 by our DFT code, on a shifted 2×2×2 mesh, with the ions' part from the harmonic modes at Γ. One soft mode can dominate that part in a cell.", "known_error": "These weren't themselves checked against measurements. In 356 oxide cells both constants were a median 2% above those of a method in VASP, whose static constant erred by about 25% against measured oxides. That one was 1.6 to 1.8 times too high for five of nine films with much La or Zr, and only 0.4 to 0.6 of the four highest measured constants, those of Nb₂O₅, SrTa₂O₆, LaLuO₃ and a bismuth borate.", "electronic_dielectric_constant": 4.47, "static_dielectric_constant": 14.3, "mean_born_charges_e": {"In": 3.15, "O": -2.11, "Zn": 2.11}}, "notes_on_the_results": {"remarks": ["1 of the 6 melts showed Bragg peaks at first, and ended amorphous only when cooled again, faster."]}, "run_times": ["r²SCAN+rVV10 relaxation, perturbation theory with a field and Allen–Feldman sums in our DFT code (97 atoms): 621 s on 16 vCPUs (AMD EPYC)."]}